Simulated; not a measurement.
{"formula": "CuMg9O10", "space_group": "C2/m", "property": "electric field gradients and quadrupole couplings", "method": {"name": "r²SCAN", "program": "dft", "known_error": "In our tests on 74 crystals, none a known magnet or with a U, 83 quadrupole couplings lay typically 10% from the measured ones, but small ones can be far off, and in four salts with nearly degenerate d orbitals Fe's Mössbauer splittings were mostly 1.6 to 3 times too large."}, "notes": ["The gradients are for atoms at rest. Vzz is the tensor's principal value of largest size. A coupling is the size of eQVzz/h, for the isotope's tabulated quadrupole moment Q (Stone, IAEA, INDC(NDS)-0833, 2021). A site's number counts its element's sites in the structure's order.", "The gradients are those of the magnetic state, whose order, uneven filling of the orbitals or slight distortion can give a site a gradient or an asymmetry that the structure's symmetry forbids. Where it makes a site's atoms differ, the largest is given. An NQR line leaves out the hyperfine field of that order, which would split it.", "The remaining notes are on the crystal's structure and ground state.", "r²SCAN can choose the wrong magnetic order, or give one to a crystal that really has none."], "caution": "Some of these results are doubtful; see the notes after them.", "structure": {"cell": {"a": 12.826, "b": 2.993, "c": 9.899, "beta": 101.32}, "sites": [["Cu", "2a", 0, 0, 0], ["Mg", "2d", 0, 0.5, 0.5], ["Mg", "4i", 0.1009, 0, 0.3022], ["Mg", "4i", 0.1995, 0, 0.6004], ["Mg", "4i", 0.3023, 0, 0.898], ["Mg", "4i", 0.403, 0, 0.2004], ["O", "4i", 0.0498, 0, 0.6493], ["O", "4i", 0.1468, 0, 0.9523], ["O", "4i", 0.2517, 0, 0.2484], ["O", "4i", 0.3491, 0, 0.5487], ["O", "4i", 0.4468, 0, 0.8408]], "relaxed_in": "r²SCAN", "starting_structure": "a calculated one from the Materials Project"}, "values": {"sites": {"Cu": {"Vzz_1e21_V_per_m2": 24.5, "asymmetry": 0.12, "Vzz_axis": "towards a neighbouring O", "isotope": "63Cu", "quadrupole_coupling_size_MHz": 131, "highest_NQR_line_MHz": 65.4}, "Mg1": {"Vzz_1e21_V_per_m2": -0.35, "asymmetry": 0.07, "isotope": "25Mg", "quadrupole_coupling_size_MHz": 1.66, "highest_NQR_line_MHz": 0.499}, "Mg2": {"Vzz_1e21_V_per_m2": -0.127, "asymmetry": 0.71, "isotope": "25Mg", "quadrupole_coupling_size_MHz": 0.612, "highest_NQR_line_MHz": 0.17}, "Mg3": {"Vzz_1e21_V_per_m2": -0.53, "asymmetry": 0.07, "isotope": "25Mg", "quadrupole_coupling_size_MHz": 2.55, "highest_NQR_line_MHz": 0.765}, "Mg4": {"Vzz_1e21_V_per_m2": -0.043, "asymmetry": 0.49, "isotope": "25Mg", "quadrupole_coupling_size_MHz": 0.206, "highest_NQR_line_MHz": 0.059}, "Mg5": {"Vzz_1e21_V_per_m2": -0.84, "asymmetry": 0.05, "isotope": "25Mg", "quadrupole_coupling_size_MHz": 4.06, "highest_NQR_line_MHz": 1.22}, "O1": {"Vzz_1e21_V_per_m2": -0.41, "asymmetry": 0.47, "isotope": "17O", "quadrupole_coupling_size_MHz": 0.251, "highest_NQR_line_MHz": 0.072}, "O2": {"Vzz_1e21_V_per_m2": 4.81, "asymmetry": 0.04, "isotope": "17O", "quadrupole_coupling_size_MHz": 2.98, "highest_NQR_line_MHz": 0.893}, "O3": {"Vzz_1e21_V_per_m2": -0.43, "asymmetry": 0.46, "isotope": "17O", "quadrupole_coupling_size_MHz": 0.267, "highest_NQR_line_MHz": 0.077}, "O4": {"Vzz_1e21_V_per_m2": -0.26, "asymmetry": 0.82, "isotope": "17O", "quadrupole_coupling_size_MHz": 0.161, "highest_NQR_line_MHz": 0.044}, "O5": {"Vzz_1e21_V_per_m2": -2.03, "asymmetry": 0.38, "isotope": "17O", "quadrupole_coupling_size_MHz": 1.26, "highest_NQR_line_MHz": 0.368}}}, "ground_state": {"method": "r²SCAN", "program": "dft", "energy_above_hull_meV_per_atom": 29, "magnetic_order": "antiferromagnetic"}, "notes_on_the_results": {"notes": ["By Löwdin's projections, Cu's d orbitals hold 9.33 electrons, and dxy + dx²−y² − (dxz + dyz)/2 − dz² is +0.64, with z along the axis of Vzz. These counts move charge from anions to cations, so they compare only between sites with like neighbours, and to about 0.03 electron. A positive imbalance makes Vzz more positive, but uneven p orbitals, which aren't counted, often outweigh it.", "Where the asymmetry is near 1, Vzz's sign and axis say little.", "The remaining notes are on the crystal's structure and ground state.", "Without a U, the gap in r²SCAN of a compound with moments on an open d shell can be several times too narrow."]}, "run_times": {"this_property": ["r²SCAN single point with electric field gradients (40 atoms, 135 k-points, spin-polarised): 31 s on 16 vCPUs (AMD EPYC).", "r²SCAN single point (40 atoms, 135 k-points, spin-polarised): 39 s on 16 vCPUs (AMD EPYC).", "Together these used 19 vCPU-minutes."]}}